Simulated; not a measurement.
{"step": "CH2CHCHCH2* → CH2CHCHCH* + H*", "face": "Ru(0001)", "about": "Part of a network of reactions for the thermal atomic layer deposition of Ru on itself. The slab was cut from the crystal at rev-vdW-DF2's lattice (a = 2.711, c = 4.276 Å), and is 6.4 Å thick, with its lowest 50% of atoms held. In rev-vdW-DF2's tests of this slab with Cl, CO and an adatom, a finer k-mesh than the energies' moved an energy of adsorption by up to 0.01 eV (0.5%), a wider cell (where the site was the same) by 0.01 eV (0.6%), and more held layers by 0.07 eV (3.3%), where the percentages are of those energies' mean size.", "method": "Plane-wave PAW DFT in our DFT code. rev-vdW-DF2 made the structures and vibrations, from starts that learned potentials proposed, and r²SCAN+rVV10, optB88-vdW and RPBE are single points on those structures. optB88-vdW is close kin to rev-vdW-DF2, so their agreement shows little, and RPBE has no dispersion, so it binds large fragments too weakly. A star marks what is adsorbed. Each fragment is alone in its cell on a clean face, where a film that grows is crowded and rough. Energies are electronic, with no zero-point energy unless they say so. The slab is Ru64, with its lowest 32 atoms held, in a cell of 1.02 nm² by 22.5 Å, with a dipole correction. Its k-mesh is 2×2 shifted for structures and 3×3 shifted for energies, which are extrapolated from a Gaussian smearing of 0.2 eV. Each energy had a search for lower electronic states. rev-vdW-DF2's also tested for a magnet, and the other methods have spin only where it found one. Wavenumbers are with the slab held still, so by the reduced mass the stretch of a bond to one of its atoms is too low, by up to about half where that atom is much the lighter. Reactants and products are each at their lowest found, and apart, from runs that aren't among those timed here. Free molecules and solids were relaxed in rev-vdW-DF2 too, in cells and meshes of their own, and each method has one cutoff for them and the slab. Atoms count as bonded within 1.22 times the sum of their covalent radii plus 0.1 Å, and hollows of different stacking aren't told apart.", "search": "The learned potential PET-MAD began 18 scans and 40 guesses with the bonds half made, and refined the lowest, which it also tried at 24 other places. Another learned potential climbed from 32 copies of the lowest tops. DFT tried 4 of the lowest paths, and a lower one may exist. Moves between sites and conformers are taken to be faster than the step. One calculator jumped between all these structures, which is the likely cause of any warning on its trajectory's energy.", "known_errors": ["Against 15 barriers of small molecules on Ru, Rh, Ir and NiAl, derived from measurements (three are those of functionals that match molecular beams, one of them RPBE), the mean absolute error was 0.41 eV (46% of the mean size) in rev-vdW-DF2, 0.50 (55%) in r²SCAN+rVV10, 0.35 (39%) in optB88-vdW and 0.16 (18%) in RPBE. On average rev-vdW-DF2 put the 7 from the gas 0.56 eV (77%) too low, the 5 splittings on the surface 0.29 eV (31%) too low and the 3 recombinations 0.28 eV (22%) too high. In rev-vdW-DF2, 29 differences between them of over 0.2 eV (0.87 on average) were 58% off, and 86% had the right sign. So rev-vdW-DF2 missed our pass mark (0.2 eV and 25%, with differences under 50% off and 85% right in sign). RPBE met it. Trends between faces are barely tested. No measured case had a halogen, a precursor or a large ligand, or was on Mo or a silicide.", "A random 162 steps were searched again on PET-MAD alone, about three times as hard and from another seed. In rev-vdW-DF2 its top was over 0.1 eV lower (about 14% of a typical barrier) in 24, and that much higher in 11. Only 10 of the lower ones were converged saddles that lead to the products, and those were at most 0.5 eV lower.", "As a test of the program alone, VASP made r²SCAN+rVV10 single points on the same structures for 1099 steps of smaller fragments without spin. Its barriers differed from our DFT code's by a mean 0.004 eV (0.6% of their mean size), and by at most 0.03."], "outcome": "The top is a saddle that was converged on DFT's forces, with a negative curvature along its mode. DFT relaxations from its two sides gave the structures before and after it. Those could stop at 0.05 eV/Å, so either may be a shelf and no true minimum.", "top_above_the_reactants_eV": {"rev-vdW-DF2": 0.34, "r²SCAN+rVV10": 0.34, "optB88-vdW": 0.37, "RPBE": 0.36, "range": "0.03 eV, 9% of their mean size (0.03 eV without RPBE)"}, "top_above_the_free_molecule_eV": {"rev-vdW-DF2": -2.16, "r²SCAN+rVV10": -2.56, "optB88-vdW": -1.9, "RPBE": -0.65, "range": "1.91 eV, 105% of their mean size (0.66 eV without RPBE)", "signs": "agree"}, "reaction_energy_eV": {"rev-vdW-DF2": -0.31, "r²SCAN+rVV10": -0.34, "optB88-vdW": -0.27, "RPBE": -0.28, "range": "0.07 eV, 23% of their mean size (0.07 eV without RPBE)", "signs": "agree"}, "rates": {"about": "By transition-state theory, at kT/h over the highest in free energy of the top and the two sides, with no tunnelling, diffusion or count of equivalent paths. Where two fragments meet, a constant is per site, and is to be multiplied by both coverages. The adsorbate's atoms vibrate harmonically on a rigid slab, with imaginary modes and those under 50 cm⁻¹ raised to that, which understates the entropy of what is loosely bound.", "°C": [200, 300, 400], "forward": {"rev-vdW-DF2_zero_point_change_to_the_top_eV": -0.1, "rev-vdW-DF2_prefactor_over_the_top_at_300_°C_per_s": "6.7e+12", "log10_rate_constant_per_s": {"rev-vdW-DF2": [10.3, 10.8, 11.1], "r²SCAN+rVV10": [10.2, 10.7, 11.1], "optB88-vdW": [9.9, 10.5, 10.9], "RPBE": [10.0, 10.6, 10.9], "range": [0.4, 0.3, 0.2], "range_without_RPBE": [0.4, 0.3, 0.2]}}, "backward": {"rev-vdW-DF2_zero_point_change_to_the_top_eV": 0.0, "rev-vdW-DF2_prefactor_over_the_top_at_300_°C_per_s": "9.5e+12", "log10_rate_constant_per_s": {"rev-vdW-DF2": [6.0, 7.3, 8.1], "r²SCAN+rVV10": [5.6, 6.9, 7.9], "optB88-vdW": [6.1, 7.3, 8.2], "RPBE": [6.1, 7.3, 8.2], "range": [0.5, 0.4, 0.3], "range_without_RPBE": [0.5, 0.4, 0.3]}}, "from_the_gas": {"about": "Of an ideal gas that is trapped at every collision, and then either leaves or takes this step, on 15 sites a nm².", "collisions_per_site_and_s_at_10_Pa": [11000.0, 10000.0, 9200.0], "log10_chance_per_collision": {"rev-vdW-DF2": [0.0, 0.0, 0.0], "r²SCAN+rVV10": [0.0, 0.0, 0.0], "optB88-vdW": [0.0, 0.0, 0.0], "RPBE": [0.0, 0.0, -0.1], "range": [0.0, 0.0, 0.1], "range_without_RPBE": [0.0, 0.0, 0.0]}}}, "in_rev-vdW-DF2": {"apart": {"CH2CHCHCH2*": "C to 1 Ru (×2); C to 3 Ru (×2)", "CH2CHCHCH*": "C to 3 Ru; H to 1 Ru; C to 1 Ru (×3)", "H*": "H to 3 Ru"}, "along_the_path": {"before": {"eV_against_the_top_on_the_structures_mesh": -0.29, "parting_C8–H9_Å": 1.14, "bonded": "C to 1 Ru (×3); C to 2 Ru"}, "top": {"eV_against_the_top_on_the_structures_mesh": 0.0, "parting_C8–H9_Å": 1.56, "bonded": "C to 1 Ru (×3); C to 3 Ru; H to 1 Ru"}, "after": {"eV_against_the_top_on_the_structures_mesh": -0.57, "parting_C8–H9_Å": 3.02, "bonded": "C to 1 Ru (×3); C to 3 Ru; H to 3 Ru"}}, "at_the_top": {"bonds_to_the_slab_Å": {"C1–Ru(s)": [2.2], "C4–Ru(s)": [2.32], "C6–Ru(s)": [2.18], "C8–Ru(s)": [2.08, 2.19, 2.33], "H9–Ru(s)": [1.68]}, "own_bonds_Å": {"C1–C4": 1.43, "C4–C6": 1.46, "C6–C8": 1.44}, "bader_charge_e": -0.51, "bader_charges_e": {"C1": -0.14, "C4": -0.1, "C6": -0.09, "C8": -0.34}, "work_function_eV": {"clean": 5.3, "with_it": 4.54}, "d_band_centre_of_the_bonded_atoms_when_clean_eV": -1.46, "largest_move_of_a_slab_atom_Å": 0.11, "wavenumbers_cm-1": "826i 89 129 243 296 343 388 467 512 515 656 717 772 845 870 888 919 1035 1070 1157 1201 1344 1363 1421 1788 2604 2973 3005 3027 3082", "structure_Å": "C1 0.00 0.00 2.25; H2 -0.91 0.54 2.50; H3 0.92 0.45 2.64; C4 -0.03 -1.42 2.18; H5 0.88 -1.96 2.49; C6 -1.22 -2.27 2.15; H7 -1.22 -3.15 2.81; C8 -2.47 -1.86 1.55; H9 -2.82 -0.35 1.73; H10 -3.38 -2.34 2.02; Ru(s) 0.17 -0.42 0.10; Ru(s) -1.21 -2.83 0.04; Ru(s) -2.61 -0.41 0.07; Ru(s) -3.96 -2.83 0.03"}}, "notes": ["No barrier was sought between the gas and its adsorbed state."], "run_times": ["a search for a fragment's poses with the learned potential PET-MAD (74 atoms): 463 s on 16 vCPUs (AMD EPYC).", "a search for a step's saddles with the learned potential PET-MAD (74 atoms): 450 s on 16 vCPUs (AMD EPYC).", "rev-vdW-DF2 search for a saddle and its ends in our DFT code, with the learned potential PET-MAD choosing the steps, 2 runs (74 atoms): 363 to 747 s each on 16 vCPUs (AMD EPYC).", "rev-vdW-DF2 relaxation of a slab in our DFT code (64 atoms): 29 s on 16 vCPUs (AMD EPYC).", "rev-vdW-DF2 single point on a slab in our DFT code, with a search for lower electronic states, 3 runs (64 to 74 atoms): 16 to 404 s each on 16 vCPUs (AMD EPYC).", "r²SCAN+rVV10 single point on a slab in our DFT code, with a search for lower electronic states, 2 runs (64 to 74 atoms): 130 to 201 s each on 16 vCPUs (AMD EPYC).", "optB88-vdW single point on a slab in our DFT code, with a search for lower electronic states, 2 runs (64 to 74 atoms): 32 to 128 s each on 16 vCPUs (AMD EPYC, Intel Xeon).", "RPBE single point on a slab in our DFT code, with a search for lower electronic states, 2 runs (64 to 74 atoms): 24 to 58 s each on 16 vCPUs (AMD EPYC).", "searches for saddles and their ends with a learned potential, and not DFT (74 atoms): 14 s on one shared H100.", "rev-vdW-DF2 force constants of an adsorbate by finite differences in our DFT code, 2 runs (74 atoms): 571 to 597 s each on 16 vCPUs (AMD EPYC)."]}